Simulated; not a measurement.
{"formula": "C2H2O4·2H2O", "space_group": "P2_1/c", "property": "orbital make-up of the electronic states", "method": {"name": "r²SCAN+rVV10, with Löwdin's projections of the states", "program": "our DFT code", "known_error": "In our tests on 61 crystals, our DFT code and VASP agreed within 0.05 eV on a centre and 1 point on a share nine times in ten, but another choice of orbitals often changes a share by 10 to 60% of itself, and typically moves a centre by 0.1 eV, or by 0.3 for an early metal's d and 0.7 for a metal's p."}, "notes": ["Our DFT code projects the states on free atoms' orbitals, made orthogonal by Löwdin's method, and our own script averages over energy, so counts and shares are approximate.", "A shell's centre is the mean energy of the middle 80% of its filled states, over all its element's atoms, and its marks are the means around their 10% and 90% points. Its count includes its share of the bonds, so a formally empty shell has one too.", "Energies are from the valence-band top, and states are counted down to −12 eV. A shell may have gaps between its marks, so its centre is a mean and needn't be a level. Weight in a distant band can pull a mark far out, and the centre too.", "The shares of the highest filled and the lowest empty state are means over any states that are degenerate with them. Those within 0.3 eV can differ, since a flatter band nearby can outweigh that state.", "The rest of the states lies in shells that aren't named, such as most elements' outer s, or in no orbital, as between the atoms.", "The remaining notes are on the crystal's structure and ground state.", "In a crystal of molecules, the gap in r²SCAN+rVV10 was typically 35 to 45% narrower than by G₀W₀ in our tests."], "caution": "Some of these results are doubtful; see the notes after them.", "values": {"filled_shells": {"C 2p": {"electrons_per_atom": 1.9, "centre_eV": -6.29, "lower_mark_eV": -11.4, "upper_mark_eV": -3.1}, "H 1s": {"electrons_per_atom": 0.4, "centre_eV": -7.06, "lower_mark_eV": -9.8, "upper_mark_eV": -4.0}, "O 2p": {"electrons_per_atom": 4.8, "centre_eV": -3.46, "lower_mark_eV": -7.7, "upper_mark_eV": -0.8}}, "shares_within_0.3_eV_of_the_valence_band_top_percent": {"O 2p": 91, "C 2p": 4, "H 1s": 1, "the rest": 4}, "shares_within_0.3_eV_of_the_conduction_band_bottom_percent": {"O 2p": 48, "C 2p": 47, "the rest": 5}, "shares_of_the_highest_filled_state_percent": {"O 2p": 90, "C 2p": 5, "H 1s": 1, "the rest": 5}, "shares_of_the_lowest_empty_state_percent": {"O 2p": 47, "C 2p": 46, "the rest": 7}}, "structure": {"cell": {"a": 5.067, "b": 4.845, "c": 9.57, "beta": 102.87}, "sites": [["C", "4e", 0.0977, 0.016, 0.4497], ["H", "4e", 0.1919, 0.6449, 0.7822], ["H", "4e", 0.2978, 0.0418, 0.1019], ["H", "4e", 0.497, 0.2024, 0.8494], ["O", "4e", 0.0638, 0.6728, 0.8519], ["O", "4e", 0.2633, 0.2036, 0.4653], ["O", "4e", 0.3451, 0.6096, 0.6707]], "relaxed_in": "r²SCAN+rVV10", "starting_structure": "a calculated one from the Materials Project"}, "ground_state": {"method": "r²SCAN+rVV10", "program": "our DFT code", "energy_above_hull_meV_per_atom": 47, "magnetic_order": "none"}, "notes_on_the_results": {"notes": ["What a shell has below the lowest energy that is counted, as in the 2s bands of N, O and F, is left out, so its count can be short. That limit may run through a band here, so the marks and centres of C 2p may depend on it."]}, "run_times": {"this_property": ["Our DFT code, r²SCAN+rVV10 single point with density of states (28 atoms, 75 k-points, 792-point k-mesh for the density of states): 51 s on 16 vCPUs (Intel Xeon)."]}}